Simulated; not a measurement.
{"formula": "ScSeCl", "space_group": "Pmmn", "property": "band gap", "method": {"name": "HSE06, without phonons or spin–orbit coupling, but for the values that name the coupling", "program": "dft", "known_error": "In our tests on 150 semiconductors to which it gave 1 to 4 eV, HSE06 missed the measured gap by 0.3 eV on average, and was up to about 1 eV too narrow in ionic ones."}, "notes": ["Coordinates of k are in the reciprocal axes of the conventional cell."], "structure": {"origin_choice": 2, "cell": {"a": 3.742, "b": 5.349, "c": 7.398}, "sites": [["Sc", "2a", 0.25, 0.25, 0.1445], ["Se", "2b", 0.25, 0.75, 0.118], ["Cl", "2b", 0.25, 0.75, 0.6303]], "relaxed_in": "r²SCAN+rVV10", "starting_structure": "a calculated one, made by putting other elements into a structure from the Materials Project or the Crystallography Open Database and relaxing it with the learned potential PET-OMat"}, "values": {"band_gap_eV": 2.26, "gap_type": "indirect", "valence_top_at": "zone-boundary point k = (0, 0, 0.5)", "conduction_bottom_at": "zone-boundary point k = (0.5, 0, 0)", "least_direct_gap_eV": 2.37, "least_direct_gap_at": "Γ", "band_gap_with_spin_orbit_eV": 2.23}, "ground_state": {"method": "r²SCAN+rVV10", "program": "dft", "energy_above_hull_meV_per_atom": 13, "band_gap_eV": 1.67, "magnetic_order": "none"}, "notes_on_the_results": {"notes": ["The gap with spin–orbit coupling is HSE06's, less the 0.03 eV that the coupling takes from the gap in r²SCAN on this structure."]}, "run_times": {"this_property": ["HSE06 single point with band energies (6 atoms, 90 k-points, bands at 5 k-points): 22 s on 16 vCPUs (Intel Xeon).", "r²SCAN single point, 2 runs (6 atoms): 8 s (72 k-points) and 11 s (240 k-points) on 4 vCPUs (Intel Xeon).", "r²SCAN single point with band energies, 3 runs (6 atoms, 72 k-points): from 5 s (bands at 8 k-points) to 12 s (bands at 102 k-points) on 4 vCPUs (Intel Xeon), summing to 27 s.", "r²SCAN+SOC single point with band energies (6 atoms, 72 k-points, with a search for the band edges over many further k-points): 5 s on 16 vCPUs (Intel Xeon).", "Together these used 10 vCPU-minutes.", "Of these, the runs added for a study of the band edges with spin–orbit coupling (methods run: r²SCAN, r²SCAN+SOC) used 4.4 vCPU-minutes.", "A calculation may also rest on runs that weren't added for it."]}}